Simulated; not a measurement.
{"formula": "TlMnGeSe3", "space_group": "P2_1/m", "property": "magnetic ground state among collinear orders", "method": {"name": "r²SCAN+rVV10", "program": "dft", "known_error": "On metals of V to Ni other than oxides and halides in our tests, it told rightly whether a magnet has a net moment or is an antiferromagnet in 82 of 96, made strong magnets' net moments 14% too large on average, and gave moments to 13 of 22 that have no magnetic order. Its competing phases and elements may have used any of our builds. Put on one zero, their energies agreed within 0.13 meV per atom in nine of ten, but about one magnetic run in fifty ended in another state."}, "notes": ["The moments are spins alone, and a site's is that within a sphere whose radius is about 0.4 of its atom's shortest bond.", "A label such as Se1 counts that element's sites, in the structure's order.", "The values with spin–orbit coupling rest on a further run, with no atom moved and the spins started along c. All the others leave it out.", "Plain r²SCAN's moments in the antiferromagnetic metals that we tested were about right where the measured ones are large, but 1 to 2 μB too high where those are about 2 μB or less. Plain r²SCAN also gives moments, small or large, to many metals that have no magnetic order.", "Without a U, r²SCAN+rVV10 can turn an insulating sulfide or selenide with moments into a metal, as r²SCAN did GaV₄S₈ in our tests, though most such metals had no gap in HSE06 either."], "caution": "Some of these results are doubtful; see the notes after them.", "structure": {"cell": {"a": 8.172, "b": 3.6, "c": 11.272, "beta": 112.69}, "sites": [["Tl", "2e", 0.2263, 0.25, 0.2662], ["Mn", "2e", 0.6065, 0.25, 0.1322], ["Ge", "2e", 0.1391, 0.25, 0.5547], ["Se", "2e", 0.1563, 0.25, 0.7754], ["Se", "2e", 0.6237, 0.25, 0.9071], ["Se", "2e", 0.6522, 0.25, 0.447]], "relaxed_in": "r²SCAN+rVV10", "starting_structure": "a calculated one from the Alexandria database"}, "values": {"magnetic_order": "antiferromagnetic", "kind_of_order_is_decided_in_this_method": true, "net_moment_μB_per_formula_unit": 0.0, "site_moments_μB": {"Mn": [3.94, -3.94], "Se1": [0.06, -0.06], "Se2": [0.09, -0.09]}, "with_spin_orbit": {"sizes_of_spin_moments_μB": {"Mn": 3.94}}, "without_it_on_the_same_k_points": {"sizes_of_spin_moments_μB": {"Mn": 3.94}}, "list_of_orders": [{"order": "the ground state's order (spins opposed in all of the Mn–Mn pairs at 3.34 Å, none at 8.17 Å and none at 8.50 Å)", "energy_meV_per_magnetic_atom": -75}, {"order": "spins opposed in all of the Mn–Mn pairs at 3.34 Å, none at 8.17 Å and all at 8.50 Å", "energy_meV_per_magnetic_atom": -71}, {"order": "spins opposed in all of the Mn–Mn pairs at 3.34 Å, all at 8.17 Å and none at 8.50 Å", "energy_meV_per_magnetic_atom": -64}, {"order": "spins opposed in half of the Mn–Mn pairs at 3.34 Å, none at 8.17 Å and half at 8.50 Å", "energy_meV_per_magnetic_atom": -50}, {"order": "parallel spins", "energy_meV_per_magnetic_atom": 0}]}, "ground_state": {"method": "r²SCAN+rVV10", "program": "dft", "energy_above_hull_meV_per_atom": 56}, "notes_on_the_results": {"notes": ["By their coarse meshes of k-points, the list's energies can be several meV off.", "The crystal's relaxation moved far from the starting structure.", "Spins are opposed in all of the Mn–Mn pairs at 3.34 Å and in none at 3.60 Å. The spins form (001) layers 2.8 to 7.6 Å apart, two up and two down.", "This is the lowest state found from 22 collinear starts. The list's distances and energies, per Mn, are from rougher runs with fewer k-points, on one structure close to the final one. With the two compared states relaxed and with the full k-points, this state lies 20 meV per Mn below parallel spins. The list leaves out further states, from +2.7 up."]}}